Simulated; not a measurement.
{"step": "Ir(CH2CHCH)* → Ir* + CH2CHCH*", "covered_by": "Si*, 24 in the cell, or 15.3 a nm²", "face": "IrSi(011)", "about": "Part of a network of reactions for the thermal atomic layer deposition of IrSi on itself. The slab was cut from the crystal at rev-vdW-DF2's lattice (a = 5.556, b = 3.295, c = 6.265 Å), and is 7.4 Å thick, with its lowest 50% of atoms held and Si outermost. In rev-vdW-DF2 it had the lowest surface energy, by only 1 to 3%, of 38 endings of 9 low-index faces that aren't polar, each in its smallest cell, at chemical potentials midway between those of the film's equilibria with its two neighbouring solids. In rev-vdW-DF2's tests of this slab with Cl, CO and an adatom, a finer k-mesh than the energies' moved an energy of adsorption by up to 0.03 eV (1.6%), and more held layers by 0.07 eV (4.1%), where the percentages are of those energies' mean size.", "method": "Plane-wave PAW DFT in our DFT code. rev-vdW-DF2 made the structures and vibrations, from starts that learned potentials proposed, and r²SCAN+rVV10, optB88-vdW and RPBE are single points on those structures. optB88-vdW is close kin to rev-vdW-DF2, so their agreement shows little. RPBE has no dispersion, so it binds large fragments too weakly, to the slab and to each other. A star marks what is adsorbed. Energies are electronic, with no zero-point energy unless they say so. PET-MAD ran with D3 dispersion. The slab is Ir48Si48, with its lowest 48 atoms held, in a cell of 1.57 nm² by 27.5 Å, with a dipole correction. Its k-mesh is 2×2 shifted for structures and 2×2 shifted for energies, which are extrapolated from a Gaussian smearing of 0.2 eV. Each energy had a search for lower electronic states. rev-vdW-DF2's also tested for a magnet, and the other methods have spin only where it found one. In a bond or a structure the slab's atoms are marked (s) and the layer's (l), and z is from the slab's highest atom under the layer alone. Atoms count as bonded within 1.22 times the sum of their covalent radii plus 0.1 Å, and hollows of different stacking aren't told apart. Wavenumbers are with the slab held still, so by the reduced mass the stretch of a bond to one of its atoms is too low, by up to about half where that atom is much the lighter. The layer is held still too, so the stretch of a heavy atom's bond to one of its light atoms can be several times too low. The layer serves as the surface. Its atoms stay near their places in the lowest arrangement found in which all touch the slab, and none of the slab's moves by over about 1.8 Å. Each energy is taken against that layer alone. Whatever the equation names is added to the whole layer. Whether such a layer would form, or last at a process's temperature, isn't tested here. Each reactant and product is at its lowest found, in a cell of its own with the whole layer.", "the_layer_alone_in_rev-vdW-DF2": {"copies_by_their_bonds": {"Si to 2 Ir and 1 Si": 7, "Si to 1 Si": 7, "Si to 1 Ir and 1 Si": 6, "Si to 1 Ir and 2 Si": 3, "Si to 2 Ir": 1}, "contacts_of_bonding_length_between_copies": {"Si–Si": 36}}, "search": "The learned potential PET-MAD began 32 scans, and refined the lowest. Another search began from a low pose of Ir(CH2CHCH)* that DFT had relaxed. DFT tried only the lowest few paths, and a lower one may exist. Moves between sites are taken to be faster than the step.", "known_errors": ["Against 15 barriers of small molecules on Ru, Rh, Ir and NiAl, derived from measurements (three are those of functionals that match molecular beams, one of them RPBE), the mean absolute error was 0.41 eV (46% of the mean size) in rev-vdW-DF2, 0.50 (55%) in r²SCAN+rVV10, 0.35 (39%) in optB88-vdW and 0.16 (18%) in RPBE. On average rev-vdW-DF2 put the 7 from the gas 0.56 eV (77%) too low, the 5 splittings on the surface 0.29 eV (31%) too low and the 3 recombinations 0.28 eV (22%) too high. In rev-vdW-DF2, 29 differences between them of over 0.2 eV (0.87 on average) were 58% off, and 86% had the right sign. So rev-vdW-DF2 missed our pass mark (0.2 eV and 25%, with differences under 50% off and 85% right in sign). RPBE met it. Trends between faces are barely tested. No measured case had a halogen, a precursor or a large ligand, or was on Mo or a silicide.", "In all 26 whole reactions that were checked against tabulated enthalpies (of metal halides, carbonyls and RuO₄), all four methods put the way from the gaseous precursor to the film too far uphill, by a mean 1.6 to 1.9 eV a molecule (47% to 57% of the mean size). Their spread doesn't show this error, and how it's shared among the steps is unknown.", "That check is of clean faces. Among spectators only two values were checked, water's binding among O on Ru and CO's barrier to burning among O on Rh (with 0.44 of a layer, against the measured 0.5), and the mean absolute error was 0.18 eV (20% of the mean size) in rev-vdW-DF2, 0.33 (37%) in r²SCAN+rVV10, 0.18 (21%) in optB88-vdW and 0.27 (30%) in RPBE. These are too few for a pass.", "A lower arrangement may exist. A fragment that is no step's reactant has seldom had such a start.", "Of 161 random states and tops on covered faces, a search twice as long from another seed found one lower by over 0.1 eV for 29 (18%), by 1.12 eV at most, and only a higher one for 25. It found one for 1 of the 2 that had none.", "In 14 random cases with no spin in the narrower cells, VASP's r²SCAN+rVV10 gave the saddles' heights over their two ends within 0.008 eV of this program's on average (1.0% of their mean size), and 0.04 eV at worst."], "outcome": "The top is a saddle that was converged on DFT's forces, with a negative curvature along its mode. DFT relaxations from its two sides gave the structures before and after it. Those could stop at 0.05 eV/Å, so either may be a shelf and no true minimum.", "top_above_the_reactants_eV": {"covered": {"rev-vdW-DF2": 1.37, "r²SCAN+rVV10": 1.54, "optB88-vdW": 1.23, "RPBE": 1.26, "range": "0.31 eV, 23% of their mean size (0.31 eV without RPBE)"}, "clean": {"rev-vdW-DF2": 1.2, "r²SCAN+rVV10": 1.4, "optB88-vdW": 1.0, "RPBE": 1.12}}, "top_above_the_products_eV": {"covered": {"rev-vdW-DF2": 1.12, "r²SCAN+rVV10": 1.24, "optB88-vdW": 1.13, "RPBE": 1.04, "range": "0.20 eV, 18% of their mean size (0.12 eV without RPBE)"}, "clean": {"rev-vdW-DF2": 0.86, "r²SCAN+rVV10": 0.98, "optB88-vdW": 0.82, "RPBE": 0.84}}, "reaction_energy_eV": {"covered": {"rev-vdW-DF2": 0.25, "r²SCAN+rVV10": 0.3, "optB88-vdW": 0.1, "RPBE": 0.23, "range": "0.20 eV, 91% of their mean size (0.20 eV without RPBE)", "signs": "agree"}, "clean": {"rev-vdW-DF2": 0.34, "r²SCAN+rVV10": 0.42, "optB88-vdW": 0.18, "RPBE": 0.28}}, "rise_of_the_top_from_the_clean_face_eV": {"rev-vdW-DF2": -2.05, "r²SCAN+rVV10": -2.15, "optB88-vdW": -2.08, "RPBE": -2.29, "range": "0.24 eV, 11% of their mean size (0.10 eV without RPBE)", "signs": "agree"}, "rates": {"about": "By transition-state theory, at kT/h over the highest in free energy of the top and the two sides, with no tunnelling, diffusion or count of equivalent paths. Where two fragments meet, a constant is per site, and is to be multiplied by both coverages. The adsorbate's atoms vibrate harmonically on a rigid slab, with imaginary modes and those under 50 cm⁻¹ raised to that, which understates the entropy of what is loosely bound. They leave out the layer's own vibrations and the entropy of its arrangements.", "°C": [200, 300, 400], "forward": {"rev-vdW-DF2_zero_point_change_to_the_top_eV": -0.05, "rev-vdW-DF2_prefactor_over_the_top_at_300_°C_per_s": "2.3e+13", "log10_rate_constant_per_s": {"rev-vdW-DF2": [-0.8, 1.7, 3.5], "r²SCAN+rVV10": [-2.6, 0.3, 2.3], "optB88-vdW": [0.7, 3.0, 4.6], "RPBE": [0.3, 2.7, 4.3], "range": [3.3, 2.7, 2.3], "range_without_RPBE": [3.3, 2.7, 2.3]}}, "backward": {"rev-vdW-DF2_zero_point_change_to_the_top_eV": -0.05, "rev-vdW-DF2_prefactor_over_the_top_at_300_°C_per_s": "1.8e+13", "log10_rate_constant_per_s": {"rev-vdW-DF2": [1.7, 3.8, 5.3], "r²SCAN+rVV10": [0.5, 2.7, 4.4], "optB88-vdW": [1.7, 3.8, 5.2], "RPBE": [2.6, 4.5, 5.9], "range": [2.1, 1.8, 1.5], "range_without_RPBE": [1.2, 1.1, 0.9]}}}, "in_rev-vdW-DF2": {"apart": {"Ir(CH2CHCH)*": "Ir to 1 Ir and 6 Si; C to 1 Si", "Ir*": "Ir to 6 Si", "CH2CHCH*": "C to 1 Si (×2)"}, "along_the_path": {"before": {"eV_against_the_top_on_the_structures_mesh": -1.34, "parting_Ir1–C6_Å": 2.16, "bonded": "Ir to 1 Ir and 6 Si; C to 1 Si"}, "top": {"eV_against_the_top_on_the_structures_mesh": 0.0, "parting_Ir1–C6_Å": 3.32, "bonded": "Ir to 1 Ir and 6 Si; C to 1 Si"}, "after": {"eV_against_the_top_on_the_structures_mesh": 0.0, "parting_Ir1–C6_Å": 3.46, "bonded": "Ir to 1 Ir and 6 Si; C to 1 Si"}}, "at_the_top": {"bonds_to_the_slab_Å": {"Ir1–Si(l)": [2.33, 2.43, 2.45, 2.48, 2.5], "Ir1–Si(s)": [2.35], "Ir1–Ir(s)": [3.01], "C2–Si(l)": [1.78]}, "own_bonds_Å": {"C2–H3": 1.09, "C2–C4": 1.42, "C4–H5": 1.1, "C4–C6": 1.37, "C6–H7": 1.09, "C6–H8": 1.09}, "bader_charge_e": -2.41, "bader_charges_e": {"Ir1": -1.56, "C2": -0.89, "H3": 0.04, "C4": -0.0, "H5": 0.03, "C6": -0.07, "H7": 0.03, "H8": 0.03}, "work_function_eV": {"the_layer_alone": 4.74, "with_it": 4.76}, "wavenumbers_cm-1": "48i 50 119 125 146 151 168 262 471 549 660 709 811 922 974 1043 1253 1261 1391 1517 2996 3002 3053 3118", "structure_Å": "Ir1 0.00 0.00 1.77; C2 -0.05 2.29 4.50; H3 -0.25 3.26 4.98; C4 0.75 1.35 5.21; H5 1.36 1.76 6.03; C6 0.86 0.01 4.98; H7 0.15 -0.53 4.34; H8 1.62 -0.59 5.48; Ir(s) -0.78 -1.06 -0.94; Si(s) -0.62 1.22 -0.14; Si(l) -2.23 -0.92 2.12; Si(l) 0.27 -2.35 1.01; Si(l) -0.60 1.99 2.83; Si(l) 2.25 -0.82 1.23; Si(l) 1.84 1.54 1.06"}}, "notes": ["Ir(CH2CHCH)* is bound differently on the clean face (Ir to 4 Ir and 2 Si; C to 1 Ir and 1 Si), so the two faces' values are of unlike states."], "doubts": ["Some of these results are doubtful; see the notes after them."], "notes_on_the_results": {"doubts": ["Ir(CH2CHCH)* moves an atom of the slab or the layer by 1.43 Å, so it doesn't simply lie on the face as that was cut.", "Ir* moves an atom of the slab or the layer by 1.0 Å, so it doesn't simply lie on the face as that was cut.", "In rev-vdW-DF2 1 of 4 starts of Ir* didn't stay as they were. The lowest of those moved an atom of the surface by 1.6 Å, 0.26 eV below the given state, which may be short-lived.", "CH2CHCH* moves an atom of the slab or the layer by 0.91 Å, so it doesn't simply lie on the face as that was cut.", "In rev-vdW-DF2 1 of 5 starts of CH2CHCH* didn't stay as they were. The lowest of those moved an atom of the surface by 1.6 Å, 0.40 eV above the given state.", "The top moves an atom of the slab or the layer by 1.02 Å, so it doesn't simply lie on the face as that was cut.", "The layer itself may not last. In rev-vdW-DF2 a structure of it in which a copy rose out of contact with the slab lay 0.23 eV lower, and was set aside.", "The clean face's top moves an atom of the slab by 0.8 Å, so it doesn't simply lie on the face as that was cut.", "In rev-vdW-DF2 the minimum just after the top is shallow, and lies about 1.12 eV above the products' own states. The way on from there wasn't followed, so the barrier may be too low."]}, "run_times": ["a search for a fragment's layers with the learned potential PET-MAD (132 atoms): 5,184 s on 16 vCPUs (AMD EPYC).", "anneals by molecular dynamics, and relaxations with a learned potential, and not DFT (120 atoms): 86 s on one shared H100.", "relaxations with a learned potential, and not DFT (120 atoms): 2 s on one shared H100.", "rev-vdW-DF2 relaxation of a slab in our DFT code, 5 runs (120 atoms): 141 to 289 s each on 16 vCPUs (AMD EPYC, Intel Xeon).", "rev-vdW-DF2 single point on a slab in our DFT code, with a search for lower electronic states, 4 runs (120 to 128 atoms): 59 to 483 s each on 16 vCPUs (AMD EPYC, Intel Xeon).", "a search for a fragment's poses with the learned potential PET-MAD (128 atoms): 1,294 s on 16 vCPUs (Intel Xeon).", "a search for a step's saddles with the learned potential PET-MAD, 2 runs (128 atoms): 2,020 to 2,466 s each on 16 vCPUs (AMD EPYC, Intel Xeon).", "rev-vdW-DF2 search for a saddle and its ends in our DFT code, with the learned potential PET-MAD choosing the steps, 2 runs (128 atoms): 2,255 to 5,553 s each on 16 vCPUs (AMD EPYC, Intel Xeon).", "r²SCAN+rVV10 single point on a slab in our DFT code, with a search for lower electronic states, 2 runs (120 to 128 atoms): 219 to 668 s each on 16 vCPUs (AMD EPYC, Intel Xeon).", "optB88-vdW single point on a slab in our DFT code, with a search for lower electronic states, 2 runs (120 to 128 atoms): 71 to 88 s each on 16 vCPUs (Intel Xeon).", "RPBE single point on a slab in our DFT code, with a search for lower electronic states, 2 runs (120 to 128 atoms): 86 to 157 s each on 16 vCPUs (Intel Xeon).", "rev-vdW-DF2 force constants of an adsorbate by finite differences in our DFT code, 2 runs (128 atoms): 1,409 to 1,516 s each on 16 vCPUs (Intel Xeon)."]}